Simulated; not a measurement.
{"formula": "Sr2Au4Ge3As", "space_group": "P-4m2", "property": "Bader charges", "method": {"name": "r²SCAN, with Bader's analysis of the density", "program": "our DFT code", "known_error": "In our tests on over 100 crystals, our DFT code's and VASP's mean charges of an element differed by 0.01 e in the median, and by about 0.3 e at most, in perchlorates, where our DFT code's match a calculation with all the electrons."}, "notes": ["Sites are numbered by element in the order of the structure's list, and are given only where an element's atoms differ by 0.05 e or more.", "A Bader charge is not an oxidation state: in a salt it's usually smaller, and in an alloy it also counts how the atoms share the space.", "Our own script averages the atoms' charges, and gives any maximum of the density on a bond between two like atoms of a non-metal or metalloid to those atoms.", "Electrons between the atoms, as in an electride, count as an atom's unless the density has a maximum there.", "The values leave out spin–orbit coupling."], "values": {"mean_charges_e": {"Sr": 1.46, "Au": -0.77, "Ge": 0.12, "As": -0.22}, "charges_of_unlike_sites_e": {"Au1": -0.7, "Au2": -0.7, "Au3": -0.83}, "mean_basin_volumes_Å3": {"Sr": 18.9, "Au": 25.1, "Ge": 19.1, "As": 21.5}}, "structure": {"cell": {"a": 4.538, "c": 10.551}, "sites": [["Sr", "2g", 0, 0.5, 0.2476], ["Au", "1a", 0, 0, 0], ["Au", "1b", 0.5, 0.5, 0], ["Au", "2g", 0, 0.5, 0.6327], ["Ge", "1c", 0.5, 0.5, 0.5], ["Ge", "2g", 0, 0.5, 0.8719], ["As", "1d", 0, 0, 0.5]], "relaxed_in": "r²SCAN", "starting_structure": "a calculated one from the Alexandria database"}, "ground_state": {"method": "r²SCAN", "program": "our DFT code", "energy_above_hull_meV_per_atom": 75, "magnetic_order": "none"}, "run_times": {"this_property": ["Our DFT code, r²SCAN single point with Bader charges (10 atoms, 384 k-points): 46 s on 4 vCPUs (AMD EPYC)."]}}